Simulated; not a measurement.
{"formula": "CsK2Fe3(P2O7)2Cl", "space_group": "P-1", "property": "magnetic ordering temperature, exchange couplings and magnons", "method": {"name": "r²SCAN+U (U = 2.5 eV on Fe) fit to collinear orders' energies, with a classical Monte Carlo", "program": "The DFT code and UppASD 6.0.2", "known_error": "On oxides and fluorides with a U it was mostly too low, and came within a quarter of the measured ordering temperature for 7 of 9 in our first test but only 1 of 11 in a second, where it gave 0.1 to 2 times the measured one, and it was far too high for a ferromagnetic iodide."}, "notes": ["The couplings are from the energies of collinear orders, with the relaxed crystal held. 15 runs were made, in cells of up to 50 atoms. The k-meshes have 12 to 30 points.", "The magnons are from linear spin-wave theory without anisotropy.", "The Curie–Weiss temperature is much rougher than an ordering temperature, and can have the wrong sign where couplings compete.", "A coupling's neighbours are the number of such pairs that an atom of its first site has, on average.", "With the same couplings, quantum spins S would have mean-field and Curie–Weiss temperatures (S + 1)/S times as large as these classical ones.", "With a U the couplings and magnons may still be too strong. Classical spins order too low, which can hide that in the temperature.", "An element's sites are numbered as they come in the structure.", "The remaining notes are on the crystal's structure and ground state.", "In our tests on oxides, the gap in r²SCAN with a U missed measured ones by 0.5 eV on average, and was about as often too wide as too narrow.", "r²SCAN+U can choose the wrong magnetic order, or give one to a crystal that really has none."], "caution": "Some of these results are doubtful; see the notes after them.", "structure": {"cell": {"a": 5.331, "b": 7.61, "c": 9.647, "alpha": 79.94, "beta": 76.11, "gamma": 89.6}, "sites": [["Cs", "1a", 0, 0, 0], ["K", "2i", 0.1472, 0.5907, 0.6699], ["Fe", "1e", 0.5, 0.5, 0], ["Fe", "2i", 0.1714, 0.1093, 0.588], ["P", "2i", 0.3671, 0.7107, 0.2988], ["P", "2i", 0.4152, 0.0936, 0.2513], ["O", "2i", 0.0844, 0.6986, 0.3836], ["O", "2i", 0.1713, 0.0866, 0.3763], ["O", "2i", 0.3397, 0.9089, 0.6925], ["O", "2i", 0.4067, 0.9054, 0.1931], ["O", "2i", 0.4192, 0.2315, 0.1203], ["O", "2i", 0.425, 0.5752, 0.2], ["O", "2i", 0.4513, 0.2916, 0.6017], ["Cl", "1c", 0, 0.5, 0]], "relaxed_in": "r²SCAN+U (U = 2.5 eV on Fe)", "starting_structure": "a measured one from the Crystallography Open Database"}, "values": {"neel_temperature_K": null, "mean_field_temperature_K": 51, "curie_weiss_temperature_K": -27, "model_keeps_the_order": true, "magnon_bandwidth_meV": 6.8, "fastest_magnon_speed_km_per_s": 1.8, "slowest_magnon_speed_km_per_s": 0.11, "mean_spins_with_what_they_induce_μB": {"Fe1": 4.0, "Fe2": 4.0}, "chief_couplings": [{"pair": "Fe2–Fe2", "distance_Å": 3.39, "neighbours": 1, "spins": "parallel", "J_meV": 1.25}, {"pair": "Fe2–Fe2", "distance_Å": 4.0, "neighbours": 1, "spins": "opposed", "J_meV": -0.06}, {"pair": "Fe2–Fe2", "distance_Å": 5.33, "neighbours": 2, "spins": "opposed", "J_meV": -1.19}, {"pair": "Fe1–Fe1", "distance_Å": 5.33, "neighbours": 2, "spins": "opposed", "J_meV": -6.56}, {"pair": "Fe1–Fe2", "distance_Å": 5.79, "neighbours": 2, "spins": "opposed", "J_meV": -0.13}, {"pair": "Fe1–Fe2", "distance_Å": 5.88, "neighbours": 2, "spins": "opposed", "J_meV": -0.61}, {"pair": "Fe1–Fe2", "distance_Å": 5.94, "neighbours": 2, "spins": "parallel", "J_meV": -0.53}]}, "ground_state": {"method": "r²SCAN+U", "program": "dft", "energy_above_hull_meV_per_atom": 0, "magnetic_order": "antiferromagnetic"}, "notes_on_the_results": {"notes": ["They are fitted to E = −Σ J e·e over pairs of unit vectors, so a positive J favours parallel spins. There are 7 couplings, out to 5.9 Å, which take in those of longer bonds. The fit misses the energies by 0.01 meV per spin, where those energies span 7.6 meV per spin.", "All of one atom's couplings add up to: Fe1 +13.6, Fe2 +3.91 meV. In such a sum each counts as positive where it favours this order. In the model, parallel spins lie 7.0 meV per spin above this order, with the structure held.", "In the model this order is stable against every small turn, so no spiral, canting or other order lies lower.", "In a classical Monte Carlo (UppASD) it orders at 7.7 K, against 51 K in mean field. Many other orders have almost the same energy, and the order in which the simulated sample began may only be frozen in, so the Monte Carlo's figure is an upper bound."]}, "run_times": {"this_property": ["r²SCAN+U single point, 15 runs (spin-polarised): from 14 s (25 atoms, 30 k-points) to 39 s (50 atoms, 18 k-points) on 16 vCPUs, summing to 7.3 min.", "UppASD, classical Heisenberg Monte Carlo temperature scan with the model's ground state and spin waves (6 spins and 22 couplings per cell, supercells of some thousands of spins): 29 s on 16 vCPUs (AMD EPYC).", "Together these used 2.1 vCPU-hours."]}}